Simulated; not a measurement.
{"formula": "Y2Ni3PdP4", "space_group": "P-4m2", "property": "orbital make-up of the electronic states", "method": {"name": "r²SCAN, with Löwdin's projections of the states", "program": "our DFT code", "known_error": "In our tests on 61 crystals, our DFT code and VASP agreed within 0.05 eV on a centre and 1 point on a share nine times in ten, but another choice of orbitals often changes a share by 10 to 60% of itself, and typically moves a centre by 0.1 eV, or by 0.3 for an early metal's d and 0.7 for a metal's p."}, "notes": ["Our DFT code projects the states on free atoms' orbitals, made orthogonal by Löwdin's method, and our own script averages over energy, so counts and shares are approximate.", "A shell's centre is the mean energy of the middle 80% of its filled states, over all its element's atoms, and its marks are the means around their 10% and 90% points. Its count includes its share of the bonds, so a formally empty shell has one too.", "Energies are from the Fermi level, and states are counted down to −12 eV, or −17 for Y 4d and P 3p. A shell may have gaps between its marks, so its centre is a mean and needn't be a level. Weight in a distant band can pull a mark far out, and the centre too.", "Densities of states are of both spins, and are converged to about 5%, except beside narrow peaks and in dips. Those at the Fermi level are averaged over about 0.1 eV, so beside a steep edge they take in its tail.", "The rest of the states lies in shells that aren't named, such as most elements' outer s, or in no orbital, as between the atoms. Most metals' empty p shells aren't projected on, so their neighbours' counts and shares take in part of that weight.", "The d shell of Y is wide enough to take in part of the neighbours' states, so its weight in the filled states and at the Fermi level can be too high."], "structure": {"cell": {"a": 4.036, "c": 9.108}, "sites": [["Y", "2g", 0, 0.5, 0.2593], ["Ni", "1a", 0, 0, 0], ["Ni", "2g", 0, 0.5, 0.6116], ["Pd", "1b", 0.5, 0.5, 0], ["P", "1c", 0.5, 0.5, 0.5], ["P", "1d", 0, 0, 0.5], ["P", "2g", 0, 0.5, 0.8583]], "relaxed_in": "r²SCAN", "starting_structure": "a calculated one from the Alexandria database"}, "values": {"filled_shells": {"Y 4d": {"electrons_per_atom": 2.3, "centre_eV": null, "lower_mark_eV": null, "upper_mark_eV": -0.7}, "Ni 3d": {"electrons_per_atom": 8.8, "centre_eV": -2.73, "lower_mark_eV": -5.0, "upper_mark_eV": -1.1}, "Pd 4d": {"electrons_per_atom": 9.2, "centre_eV": -4.24, "lower_mark_eV": -6.2, "upper_mark_eV": -1.8}, "P 3p": {"electrons_per_atom": 3.7, "centre_eV": -4.84, "lower_mark_eV": -7.2, "upper_mark_eV": -1.4}}, "states_at_the_fermi_level_per_eV_per_atom": 0.32, "mean_states_per_eV_per_atom_in_ranges_from_the_fermi_level": {"−1.5 to 0 eV": 0.51, "−0.3 to 0 eV": 0.35, "0 to 0.3 eV": 0.36, "0 to 1.5 eV": 0.32}, "shares_at_the_fermi_level_percent": {"Ni 3d": 37, "P 3p": 29, "Y 4d": 17, "Pd 4d": 9, "the rest": 8}, "states_at_the_fermi_level_per_eV_per_atom_of_its_element": {"Y 4d": 0.27, "Ni 3d": 0.4, "Pd 4d": 0.28, "P 3p": 0.23}}, "ground_state": {"method": "r²SCAN", "program": "our DFT code", "energy_above_hull_meV_per_atom": 45, "magnetic_order": "none"}, "notes_on_the_results": {"notes": ["Part of Y 4d lies far down, among the s bands, which pull its lower mark down to −10.3 eV, and can pull its centre too, which comes out at −3.68 eV, so neither is given as a value.", "Within 1.5 eV of the Fermi level the density of states, per eV and atom and averaged over about 0.1 eV, is highest (0.74) at −0.70 eV. Within 1.5 eV of the Fermi level it is lowest (0.19) at +1.05 eV."]}, "run_times": {"this_property": ["Our DFT code, r²SCAN single point with density of states (10 atoms, 324 k-points, 2,048-point k-mesh for the density of states): 23 s on 16 vCPUs (AMD EPYC)."]}}